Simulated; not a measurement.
{"formula": "MgB2", "space_group": "P6/mmm", "property": "the optical frequencies, with the atoms that move in each", "method": {"name": "lattice dynamics at Γ, starting from the crystal as relaxed in vdW-DF3-opt2", "program": "VASP 6.6.1", "run_in": "vdW-DF3-opt2", "as_run": ["VASP calculated the vibrations at Γ from displacements in vdW-DF3-opt2, for the relaxed crystal."], "in_general": "The harmonic frequencies at the zone centre of the primitive cell are calculated in the ground state's own method and magnetic order, for a metal or an insulator. They leave out the longitudinal shift, anharmonicity and the rest of the zone, so they can't show that a crystal is stable. Against 15 or more crystals' measurements, r²SCAN's and HSE06's highest frequency was typically 2 or 3% off, more if soft. Our DFT code gives the force constants, or VASP the forces on displaced atoms, from which our own scripts take them. The scripts impose the crystal's symmetry and the acoustic sum rule, and find the modes."}, "notes": ["VASP calculated the vibrations at Γ from displacements in vdW-DF3-opt2, for the relaxed crystal."], "structure": {"cell": {"a": 3.068, "c": 3.499}, "sites": [["Mg", "1a", 0, 0, 0], ["B", "2d", "1/3", "2/3", 0.5]], "relaxed_in": "vdW-DF3-opt2", "starting_structure": "a measured one from the Crystallography Open Database"}, "values": {"lowest_optical_vibration_at_Γ_in_cm⁻¹": 337, "highest_vibration_at_Γ_without_the_longitudinal_shift_in_cm⁻¹": 685}, "notes_on_the_results": {"notes": ["Optical vibrations at Γ in cm⁻¹, each with the element that has the largest share of its kinetic energy: 337 (×2, 53% B), 406 (53% B), 540 (×2, 100% B), 685 (100% B).", "Each element's frequency in cm⁻¹, if one of its atoms moved in every primitive cell, all in step, with the other atoms held, as a root mean square over sites and directions: Mg 248 and B 458. That leaves out the forces between an atom and its own copies, the nearest 3.1 Å away, so an atom that moved alone could be far faster. The root mean square of all the frequencies at Γ, with the three acoustic ones as zero, is 401 cm⁻¹."]}, "run_times": {"this_calculation": ["VASP, vdW-DF3-opt2 forces in one displaced cell for Γ phonons, 4 runs (3 atoms, 8,379 k-points): 45 s to 1.9 min each on 16 vCPUs, summing to 4.5 min."]}}